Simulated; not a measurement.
{"formula": "Fe3Pu(BO3)4", "space_group": "C2", "property": "band gap", "method": {"name": "HSE06, without phonons or spin–orbit coupling", "program": "dft", "known_error": "We have no test on such magnets, and in our tests on four magnetic dioxides of actinides HSE06 missed the measured gap by 0.3 eV on average."}, "notes": ["Whether the gap is direct is judged in the zone of the magnetic cell, which is twice as large as the crystal's primitive cell and folds its bands.", "HSE06 can hold up moments and open a false gap in a compound that is really a metal, as many with one d electron or a mixed valence are.", "HSE06 with spin–orbit coupling isn't set up here for magnets.", "Spin–orbit coupling, which is left out, splits a partly filled f shell, and may change this gap markedly.", "The remaining notes are on the crystal's structure and ground state.", "A partly filled 5f shell has several states in r²SCAN, and a calculation can end in one that is up to 0.1 eV per atom above the lowest, with another gap and another ranking of the magnetic orders. An order of the 5f electrons can distort a crystal far more here than it really does: in our tests it strained a cubic one by 3.5%.", "r²SCAN puts the filled 5f levels of plutonium too high and the empty ones too low, so the real gap may be much wider than r²SCAN's, as it was by 1.5 to 2 eV in our tests of three dioxides.", "The ground state's band edges weren't searched for again with spin–orbit coupling, so its gap with that may be too wide. The ground state's two gaps alone don't show whether spin–orbit coupling has inverted the bands.", "r²SCAN+U can choose the wrong magnetic order, or give one to a crystal that really has none."], "caution": "The crystal's structure or ground state is in some doubt; see the notes after the results.", "values": {"band_gap_eV": 2.23, "gap_type": "direct", "least_direct_gap_eV": 2.23, "band_gap_with_spin_orbit_eV": null, "sizes_of_the_largest_moments_within_atomic_spheres_μB": {"Pu": 4.45, "Fe": 4.08, "O": 0.12}}, "structure": {"cell": {"a": 7.447, "b": 9.689, "c": 6.098, "beta": 112.26}, "sites": [["Fe", "2a", 0, 0, 0], ["Fe", "4c", 0.2272, 0.323, 0.5569], ["Pu", "2a", 0, 0.5347, 0], ["B", "2b", 0, 0.0504, 0.5], ["B", "2b", 0, 0.6026, 0.5], ["B", "4c", 0.2245, 0.2707, 0.0554], ["O", "2b", 0, 0.1929, 0.5], ["O", "2b", 0, 0.4603, 0.5], ["O", "4c", 0.071, 0.9786, 0.3547], ["O", "4c", 0.0862, 0.6692, 0.3661], ["O", "4c", 0.1712, 0.3403, 0.2171], ["O", "4c", 0.2096, 0.1311, 0.024], ["O", "4c", 0.2116, 0.85, 0.0878]], "relaxed_in": "r²SCAN+U (U = 2.5 eV on Fe)", "starting_structure": "a calculated one from the Alexandria database"}, "ground_state": {"method": "r²SCAN+U", "program": "dft", "energy_above_hull_meV_per_atom": 34, "band_gap_eV": 0.59, "band_gap_with_spin_orbit_eV": 0.33, "magnetic_order": "antiferromagnetic"}, "notes_on_the_results": {"notes": ["The remaining notes are on the crystal's structure and ground state.", "The crystal's relaxation began in space group R32 with 20 atoms in the primitive cell, and didn't keep that symmetry.", "The ground state's moments on plutonium are the spins alone, without the orbital moments that spin–orbit coupling brings. The real moments on plutonium, and their order, may be quite different, or they may vanish."]}, "run_times": {"this_property": ["HSE06 single point with band energies, 2 runs (40 atoms, 18 k-points, bands at 5 k-points, spin-polarised): 9.7 to 79 min each on 16 vCPUs.", "PBEsol+U single point, 2 runs (40 atoms, 9 k-points, spin-polarised): 71 s to 1.8 min each on 4 vCPUs (Intel Xeon).", "PBEsol+U search for the lowest filling of the orbitals (40 atoms, 9 k-points, spin-polarised, light settings): 12 min on 4 vCPUs (Intel Xeon).", "Together these used 25 vCPU-hours."]}}